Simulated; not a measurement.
{"formula": "Mn3NiPt4", "space_group": "I4/mmm", "property": "plasma frequency and Fermi velocity", "method": {"name": "r²SCAN", "program": "The DFT code and BoltzTraP2 26.3.1", "known_error": "In our tests on 28 metals, its plasma frequencies missed the measured ones by 13% in the median and were mostly too high, most of all in the magnets Fe and FeSn, at 1.7 and 2.6 times the measured."}, "notes": ["BoltzTraP2 interpolated the bands from 598 irreducible k-points. The sums over the Fermi surface are at 300 K, without spin–orbit coupling. The plasma frequency is Drude's, unscreened. All electrons are taken to have one mean free path λ, which isn't calculated. Correlations that make electrons heavier are left out.", "These are the figures of the magnetic order that is given, and can change much with that order.", "The remaining notes are on the crystal's structure and ground state.", "r²SCAN can give a metal moments that are too large, or that the real one lacks, and can choose the wrong order.", "r²SCAN's large moments on Mn made several metals' volumes over 5% too large in our tests."], "values": {"plasma_frequency_eV": 3.59, "rms_fermi_velocity_1e5_m_per_s": 4.35, "resistivity_times_mean_free_path_1e-16_ohm_m2": 19.5, "lowest_plasma_frequency_eV": 1.66, "highest_plasma_frequency_eV": 4.24, "resistivity_times_mean_free_path_along_best_axis_1e-16_ohm_m2": 14.6, "resistivity_times_mean_free_path_along_worst_axis_1e-16_ohm_m2": 60.6}, "structure": {"cell": {"a": 3.935, "c": 14.744}, "sites": [["Mn", "2a", 0, 0, 0], ["Mn", "4e", 0, 0, 0.2506], ["Ni", "2b", 0, 0, 0.5], ["Pt", "8g", 0, 0.5, 0.1234]], "relaxed_in": "r²SCAN", "starting_structure": "a calculated one from the Alexandria database"}, "ground_state": {"method": "r²SCAN", "program": "dft", "energy_above_hull_meV_per_atom": 0, "magnetic_order": "antiferromagnetic"}, "notes_on_the_results": {"notes": ["The plasma frequency is 4.24 eV in the ab plane and 1.66 along c, with a root mean square of 3.59. On their own k-mesh, these sums have 0.37 states per eV and atom at the Fermi level.", "The resistivity times λ is 14.6 × 10⁻¹⁶ Ω m² in the ab plane and 60.6 along c, with a harmonic mean of 19.5."]}, "run_times": {"this_property": ["r²SCAN single point with band energies, 8 runs (16 atoms, 392 k-points, spin-polarised): from 24 s (bands at 45 k-points) to 4.2 min (bands at 320 k-points) on 16 vCPUs (Intel Xeon), summing to 15 min.", "BoltzTraP2, band interpolation and Boltzmann transport, 4 runs (16 atoms, 24 bands): from 5 s (45 irreducible k-points) to 13 s (598 irreducible k-points) on 4 vCPUs (AMD EPYC), summing to 33 s.", "Together these used 4.0 vCPU-hours."]}}